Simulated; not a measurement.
{"formula": "Tl2PbHgCl6", "space_group": "R3", "property": "orbital make-up of the electronic states", "method": {"name": "r²SCAN+rVV10, with Löwdin's projections of the states", "program": "our DFT code", "known_error": "In our tests on 61 crystals, our DFT code and VASP agreed within 0.05 eV on a centre and 1 point on a share nine times in ten, but another choice of orbitals often changes a share by 10 to 60% of itself, and typically moves a centre by 0.1 eV, or by 0.3 for an early metal's d and 0.7 for a metal's p."}, "notes": ["Our DFT code projects the states on free atoms' orbitals, made orthogonal by Löwdin's method, and our own script averages over energy, so counts and shares are approximate.", "A shell's centre is the mean energy of the middle 80% of its filled states, over all its element's atoms, and its marks are the means around their 10% and 90% points. Its count includes its share of the bonds, so a formally empty shell has one too.", "Energies are from the valence-band top, and states are counted down to −17 eV. A shell may have gaps between its marks, so its centre is a mean and needn't be a level. Weight in a distant band can pull a mark far out, and the centre too.", "The shares of the highest filled and the lowest empty state are means over any states that are degenerate with them. Those within 0.3 eV can differ, since a flatter band nearby can outweigh that state.", "These states are calculated without spin–orbit coupling, which would split Hg 5d, Pb 6p and Tl 6p.", "The remaining notes are on the crystal's structure and ground state.", "Without spin–orbit coupling, the gap in r²SCAN+rVV10 of a halide of Tl or Pb is typically about 10% too narrow.", "With spin–orbit coupling a gap in r²SCAN+rVV10 is usually too narrow, so it needn't be nearer the real one than the gap without."], "caution": "Some of these results are doubtful; see the notes after them.", "values": {"filled_shells": {"Tl 6s": {"electrons_per_atom": 2.0, "centre_eV": -3.35, "lower_mark_eV": -4.5, "upper_mark_eV": -0.8}, "Tl 6p": {"electrons_per_atom": 0.7, "centre_eV": null, "lower_mark_eV": null, "upper_mark_eV": -1.7}, "Pb 6s": {"electrons_per_atom": 1.9, "centre_eV": -6.17, "lower_mark_eV": -8.3, "upper_mark_eV": -0.5}, "Pb 6p": {"electrons_per_atom": 1.3, "centre_eV": null, "lower_mark_eV": null, "upper_mark_eV": -1.7}, "Hg 5d": {"electrons_per_atom": 10.0, "centre_eV": -5.76, "lower_mark_eV": -6.1, "upper_mark_eV": -3.9}, "Cl 3p": {"electrons_per_atom": 5.5, "centre_eV": -2.12, "lower_mark_eV": -4.3, "upper_mark_eV": -0.9}}, "shares_within_0.3_eV_of_the_valence_band_top_percent": {"Cl 3p": 73, "Pb 6s": 17, "Hg 5d": 7, "Tl 6s": 1, "the rest": 2}, "shares_within_0.3_eV_of_the_conduction_band_bottom_percent": {"Pb 6p": 21, "Cl 3p": 21, "Tl 6p": 2, "the rest": 55}, "shares_of_the_highest_filled_state_percent": {"Cl 3p": 73, "Pb 6s": 17, "Hg 5d": 8, "the rest": 1}, "shares_of_the_lowest_empty_state_percent": {"Pb 6p": 24, "Cl 3p": 18, "Tl 6p": 2, "the rest": 56}}, "structure": {"cell": {"a": 7.638, "c": 17.85}, "sites": [["Tl", "3a", 0, 0, 0], ["Tl", "3a", 0, 0, 0.4963], ["Pb", "3a", 0, 0, 0.7324], ["Hg", "3a", 0, 0, 0.2326], ["Cl", "9b", 0.0798, 0.332, 0.3045], ["Cl", "9b", 0.0906, 0.7283, 0.8067]], "relaxed_in": "r²SCAN+rVV10", "starting_structure": "a calculated one from the Alexandria database"}, "ground_state": {"method": "r²SCAN+rVV10", "program": "our DFT code", "energy_above_hull_meV_per_atom": 60, "magnetic_order": "none"}, "notes_on_the_results": {"notes": ["Part of Tl 6p lies far down, among the s bands, which pull its lower mark down to −14.6 eV, and can pull its centre too, which comes out at −4.84 eV, so neither is given as a value.", "Part of Pb 6p lies far down, among the s bands, which pull its lower mark down to −14.5 eV, and can pull its centre too, which comes out at −5.06 eV, so neither is given as a value.", "The rest of the states lies in shells that aren't named, such as most elements' outer s, or in no orbital, as between the atoms. At the conduction-band bottom it is so large that the named shells are a poor description. Most metals' empty p shells aren't projected on, so their neighbours' counts and shares take in part of that weight."]}, "run_times": {"this_property": ["Our DFT code, r²SCAN+rVV10 single point with density of states (10 atoms, 4×4×4 k-mesh, 9×9×9 k-mesh for the density of states): 48 s on 16 vCPUs (Intel Xeon)."]}}